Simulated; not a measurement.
{"formula": "ScPd6Ga2", "space_group": "C2/m", "property": "Bader charges", "method": {"name": "r²SCAN, with Bader's analysis of the density", "program": "our DFT code", "known_error": "In our tests on over 100 crystals, our DFT code's and VASP's mean charges of an element differed by 0.01 e in the median, and by about 0.3 e at most, in perchlorates, where our DFT code's match a calculation with all the electrons."}, "notes": ["Sites are numbered by element in the order of the structure's list, and are given only where an element's atoms differ by 0.05 e or more.", "A Bader charge is not an oxidation state: in a salt it's usually smaller, and in an alloy it also counts how the atoms share the space.", "Our own script averages the atoms' charges, and gives any maximum of the density on a bond between two like atoms of a non-metal or metalloid to those atoms.", "Electrons between the atoms, as in an electride, count as an atom's unless the density has a maximum there."], "structure": {"cell": {"a": 9.144, "b": 4.546, "c": 7.92, "beta": 123.12}, "sites": [["Sc", "2a", 0, 0, 0], ["Pd", "4i", 0.0098, 0, 0.6789], ["Pd", "4i", 0.3257, 0, 0.3996], ["Pd", "4i", 0.3566, 0, 0.0618], ["Ga", "4i", 0.3129, 0, 0.7092]], "relaxed_in": "r²SCAN", "starting_structure": "a calculated one from the Alexandria database"}, "values": {"mean_charges_e": {"Sc": 1.64, "Pd": -0.44, "Ga": 0.5}, "charges_of_unlike_sites_e": {"Pd1": -0.32, "Pd2": -0.43, "Pd3": -0.57}, "mean_basin_volumes_Å3": {"Sc": 9.9, "Pd": 17.2, "Ga": 12.4}}, "ground_state": {"method": "r²SCAN", "program": "our DFT code", "energy_above_hull_meV_per_atom": 83, "magnetic_order": "none"}, "run_times": {"this_property": ["Our DFT code, r²SCAN single point with Bader charges (9 atoms, 720 k-points): 16 s on 16 vCPUs (Intel Xeon)."]}}